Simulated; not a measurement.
{"formula": "CaY2Se2S2", "space_group": "P2/m", "property": "relaxed structure and formation energy", "method": {"name": "r²SCAN+rVV10", "program": "dft", "known_error": "On compounds with a large volume per atom in our tests, it missed measured formation enthalpies by 0.06 eV per atom and volumes by 1.7% on average. Its competing phases and elements may have used any of our builds. Put on one zero, their energies agreed within 0.13 meV per atom in nine of ten, but about one magnetic run in fifty ended in another state."}, "notes": ["A learned potential took the relaxation's first steps, and DFT finished it. No distortion of lower symmetry was looked for, except any that an order of spins or orbitals brings, so the crystal may be unstable against one.", "The hull is built from a list of measured and predicted phases of these elements, in the same method. Most of those were relaxed by a learned potential and then loosely by DFT, which in a few left the potential's cell as it was.", "In our tests the cohesive energies of 22 transition metals missed by 0.4 eV per atom on average, and a compound carries its elements' errors in proportion.", "A label such as Y1 counts that element's sites, in the structure's order.", "Our list of phases has no other structure of this formula, so none was compared.", "The gap in r²SCAN+rVV10 is typically 20 to 30% too narrow, by our tests."], "structure": {"cell": {"a": 6.849, "b": 4.07, "c": 6.934, "beta": 105.11}, "sites": [["Ca", "1a", 0, 0, 0], ["Y", "1f", 0, 0.5, 0.5], ["Y", "1g", 0.5, 0, 0.5], ["Se", "2n", 0.2691, 0.5, 0.2457], ["S", "2m", 0.2228, 0, 0.7148]], "relaxed_in": "r²SCAN+rVV10", "before_relaxation": {"source": "a calculated one, made by putting other elements into a structure from the Materials Project or the Crystallography Open Database and relaxing it with the learned potential PET-OMat", "space_group": "P2/m", "cell": {"a": 6.859, "b": 4.102, "c": 7.008, "beta": 104.77}, "sites": [["Ca", "1a", 0, 0, 0], ["Y", "1f", 0, 0.5, 0.5], ["Y", "1g", 0.5, 0, 0.5], ["Se", "2n", 0.2712, 0.5, 0.2473], ["S", "2m", 0.2206, 0, 0.7119]]}}, "values": {"formation_energy_eV_per_atom": -2.309, "energy_above_hull_meV_per_atom": 38, "cohesive_energy_eV_per_atom": 5.52, "band_gap_eV": 1.81, "gap_is_direct": false, "least_direct_gap_eV": 1.83, "density_g_per_cm3": 3.91, "volume_Å3_per_atom": 26.66, "magnetic_order": "none", "dimensions_of_bonding": 3, "is_polar": false, "nearest_neighbours_Å": {"Y–S": 2.7, "Ca–S": 2.8, "Y–Se": 2.86}, "neighbours": {"Ca": "2 S at 2.80 Å and 4 Se at 2.97 Å [CaS₂Se₄ octahedron, angles 87 to 93°]", "Y1": "4 S at 2.74 Å and 2 Se at 2.86 Å [YS₄Se₂ octahedron, angles 84 to 96°]", "Y2": "2 S at 2.70 Å and 4 Se at 2.88 Å [YS₂Se₄ octahedron]", "Se": "3 Y (1 at 2.86 and 2 at 2.88 Å) and 2 Ca at 2.97 Å", "S": "3 Y (1 at 2.70 and 2 at 2.74 Å) and 1 Ca at 2.80 Å"}, "shortest_distances_of_other_pairs_Å": {"Y–Y": 3.98}, "lowest_mixture_of_other_formulas": [{"formula": "Y2S3", "space_group": "Pnma", "share_of_atoms": 0.357, "formation_energy_eV_per_atom": -2.427, "structure_is_from": "the Materials Project"}, {"formula": "Y2Se2S", "space_group": "Cmcm", "share_of_atoms": 0.357, "formation_energy_eV_per_atom": -2.275, "structure_is_by_analogy": true}, {"formula": "CaSe", "space_group": "Fm-3m", "share_of_atoms": 0.286, "formation_energy_eV_per_atom": -2.337, "structure_is_from": "the Materials Project"}], "energy_above_that_mixture_meV_per_atom": 38}, "notes_on_the_results": {"notes": ["Through its 4 Se and 2 S, Ca shares edges with 2 Ca and 6 Y, and corners with 6 Y. Through its 2 Se and 4 S, Y1 shares edges with 4 Ca and 6 Y. Through its 4 Se and 2 S, Y2 shares edges with 2 Ca and 6 Y, and corners with 6 Ca.", "The formation energy is relative to fcc Ca, hcp Y (ferromagnetic in r²SCAN+rVV10, unlike the real metal; the moments lower that metal by about 40 meV per Y atom), trigonal Se and orthorhombic S₈.", "The Y₂S₃ in the mixture lies 10 meV per atom below a measured form, which is in space group P2_1/m (COD 4030479).", "No moments survive from a start with parallel spins.", "The band gap is indirect, from the zone-boundary point k = (0.5, 0, 0) to Γ. The least direct gap lies at Γ. Here k is in the reciprocal axes of the conventional cell."]}, "run_times": {"relaxation_and_ground_state": ["The learned potential PET-MAD, first guess at the structure, which DFT may not use (7 atoms): 14 s on 4 vCPUs (Intel Xeon).", "r²SCAN+rVV10 single point, 2 runs (7 atoms): 13 s (54 k-points, spin-polarised) and 13 s (210 k-points) on 4 vCPUs (AMD EPYC).", "r²SCAN+rVV10 relaxation (7 atoms, 54 k-points, 5 steps): 12 s on 4 vCPUs (AMD EPYC).", "r²SCAN+rVV10 single point with band energies (7 atoms, 54 k-points, bands at 124 k-points): 11 s on 16 vCPUs (AMD EPYC).", "r²SCAN+rVV10 single point with band energies, 2 runs (7 atoms, 54 k-points): 9 s (bands at 10 k-points) and 13 s (bands at 40 k-points) on 4 vCPUs (AMD EPYC).", "Together these used 7.9 vCPU-minutes."]}}